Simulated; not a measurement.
{"formula": "V3Ge", "space_group": "Pm-3n", "property": "dilute substitutional solute", "of": {"solute": "Ga"}, "method": {"name": "r²SCAN supercell, relaxed in a fixed cell and corrected for its strain", "program": "dft", "known_error": "In pure non-magnetic metals, plain r²SCAN missed 22 measured heats of solution by 0.13 eV on average and up to 0.5, 32 changes of volume by 0.6 Å³ and up to 3.8, with transition metals' the worst, and 18 bindings with a vacancy by 0.07 eV and up to 0.2, and all three heats at saturation were 0.3 to 0.7 eV too high; no compound was checked; no magnet was checked in this functional."}, "notes": ["One atom of Ga took the place of one of Ge or V in a ferromagnetic supercell of 64 atoms that repeats every 9.5 Å, and the atoms were relaxed in the fixed cell. Each of two unlike sites was calculated."], "caution": "Some of these results are doubtful; see the notes after them.", "values": {"heat_of_solution_from_its_element_eV": null, "heat_of_solution_at_saturation_eV": null, "change_of_volume_Å3_per_solute_atom": null}, "structure": {"cell": {"a": 4.736}, "sites": [["V", "6c", 0.25, 0, 0.5], ["Ge", "2a", 0, 0, 0]], "relaxed_in": "r²SCAN", "starting_structure": "a measured one from the Crystallography Open Database"}, "ground_state": {"method": "r²SCAN", "program": "dft", "energy_above_hull_meV_per_atom": 0, "magnetic_order": "ferromagnetic", "kind_of_order_is_decided_in_this_method": false}, "notes_on_the_results": {"notes": ["With the Ga on Ge, a check fails. It changes the moments of atoms over 5.4 Å away by up to 0.5 μB, so the supercell has left the crystal's magnetic state. So the numbers below are only as calculated, and none counts as a value.", "Its heat of solution on Ge is −0.94 eV, counted from α-Ga (space group Cmce), so dissolving it gives off heat. That is for the growth of the host that favours the solute most, with a chemical potential, counted from the element at 0 K, of −1.46 eV for Ge, in equilibrium with solid V₇Ge (structure by analogy). The heat would be −0.02 eV on V, in the growth that favours each. So those differences needn't be site preferences. The Ga prefers the site of Ge to that of V by 1.20 eV where the host is grown poorest in Ge, and the site of Ge to that of V by 0.07 eV where it is poorest in V. At saturation the heat on Ge is 0.10 eV, with chemical potentials, counted from the elements at 0 K, of −0.38 eV for Ga and −0.81 eV for Ge, in equilibrium with solid V₃Ga from our own calculations. That heat depends on how stable solid V₃Ga really is, for which only a predicted structure was used. The higher the heat at saturation, the less dissolves.", "With the Ga on Ge, relaxing moves the nearest atoms: 12 V by 0.01 Å outwards. The Ga stays on the site, and as nearest neighbours has 12 V at 2.66 Å. By the cell's stress and the host's bulk modulus, each atom of Ga would swell the crystal by 5.5 Å³, or 41% of a mean atom's volume. For the fixed cell's strain, 0.01 eV has been taken off its energy there. The Ga has next to no moment. It changes the crystal's net moment by −2.28 μB. The supercell loses most of its net moment, so a lone defect's effect on the moment may be very different.", "On V the Ga would change the volume by +2.0 Å³, and has 10 V at 2.46 to 2.91 Å and 4 Ge at 2.73 Å.", "No site between the atoms was calculated. Each cell was relaxed again after the Ga had been pushed 0.3 Å off its place, so that no symmetry could hold it. That lowered the cell's energy by 0.13 eV for the lone Ga on Ge, and the results above are for that form. A lower form may still have been missed. Zero-point motion and the entropy of vibrations are left out.", "The remaining notes are on the crystal's structure and ground state.", "The magnetic order is undecided, since the lowest states are too close to rank with confidence. DFT often gives a metal weak moments that the real one lacks, so this one's may not be real."]}, "run_times": {"this_property": ["Choice of a supercell: 2 s on 16 vCPUs (Intel Xeon).", "r²SCAN single point, 6 runs (8 atoms, 2,048 k-points, spin-polarised): 25 to 40 s each on 4 vCPUs (AMD EPYC), summing to 3.3 min.", "r²SCAN single point, 2 runs (64 atoms, 256 k-points, spin-polarised): 2.3 to 7.5 min each on 16 vCPUs (AMD EPYC).", "r²SCAN single point (64 atoms, 256 k-points, spin-polarised): 29 min on 32 vCPUs (Intel Xeon).", "r²SCAN relaxation in a fixed cell, 9 runs (64 atoms, 3×3×3 k-mesh, spin-polarised): from 45 s (4 steps) to 17 min (6 steps) on 16 vCPUs (AMD EPYC), summing to 67 min.", "Together these used 36 vCPU-hours.", "Its runs, timed or not, include those on the perfect crystal, but not any shared ones behind its elements' energies and its competing phases."]}}